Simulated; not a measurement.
{"formula": "Li2TlGaO4", "space_group": "I-42m", "property": "relaxed structure and formation energy", "method": {"name": "r²SCAN", "program": "dft", "known_error": "On oxides and halides in our tests, it missed measured formation enthalpies by 0.07 eV per atom and volumes by 1% on average. Its competing phases and elements may have used any of our builds. Put on one zero, their energies agreed within 0.13 meV per atom in nine of ten, but about one magnetic run in fifty ended in another state."}, "notes": ["A learned potential took the relaxation's first steps, and DFT finished it. No distortion of lower symmetry was looked for, except any that an order of spins or orbitals brings, so the crystal may be unstable against one.", "The values with spin–orbit coupling rest on a further run, with no atom moved. All the others leave it out.", "The hull is built from a list of measured and predicted phases of these elements, in the same method. Most of those were relaxed by a learned potential and then loosely by DFT, which in a few left the potential's cell as it was.", "Without spin–orbit coupling, which lowers free atoms of Tl, Pb, Bi and Po, the cohesive energy is too high.", "The formation energy is relative to bcc Li, hcp Tl, α-Ga and O₂ molecules.", "Our list of phases has no other structure of this formula, so none was compared.", "The gap in r²SCAN is typically 20 to 30% too narrow, by our tests."], "structure": {"cell": {"a": 4.724, "c": 8.522}, "sites": [["Li", "4d", 0, 0.5, 0.25], ["Tl", "2a", 0, 0, 0], ["Ga", "2b", 0, 0, 0.5], ["O", "8i", 0.2222, 0.2222, 0.3698]], "relaxed_in": "r²SCAN", "before_relaxation": {"source": "a calculated one from the Alexandria database", "space_group": "I-42m", "cell": {"a": 4.753, "c": 8.887}, "sites": [["Li", "4d", 0, 0.5, 0.25], ["Tl", "2a", 0, 0, 0], ["Ga", "2b", 0, 0, 0.5], ["O", "8i", 0.222, 0.222, 0.3716]]}}, "values": {"formation_energy_eV_per_atom": -1.725, "energy_above_hull_meV_per_atom": 23, "cohesive_energy_eV_per_atom": 4.15, "band_gap_eV": 1.59, "gap_is_direct": true, "least_direct_gap_eV": 1.59, "density_g_per_cm3": 6.15, "volume_Å3_per_atom": 11.88, "magnetic_order": "none", "formation_energy_with_spin_orbit_eV_per_atom": -1.717, "band_gap_with_spin_orbit_eV": 1.61, "least_direct_gap_with_spin_orbit_eV": 1.61, "dimensions_of_bonding": 3, "is_polar": false, "nearest_neighbours_Å": {"Ga–O": 1.85, "Li–O": 1.97, "Tl–O": 2.16}, "neighbours": {"Li": "4 O at 1.97 Å [LiO₄ tetrahedron, angles 106 to 117°]", "Tl": "4 O at 2.16 Å [TlO₄ tetrahedron, angles 105 to 118°]", "Ga": "4 O at 1.85 Å [GaO₄ tetrahedron]", "O": "1 Ga at 1.85 Å, 2 Li at 1.97 Å and 1 Tl at 2.16 Å"}, "shortest_distances_of_other_pairs_Å": {"Li–Tl": 3.18, "Li–Ga": 3.18, "Li–Li": 3.34, "Tl–Ga": 3.34}, "lowest_mixture_of_other_formulas": [{"formula": "LiGaO2", "space_group": "Pna2_1", "share_of_atoms": 0.5, "formation_energy_eV_per_atom": -2.217, "structure_is_from": "the Materials Project"}, {"formula": "LiTlO2", "space_group": "P4/nmm", "share_of_atoms": 0.5, "formation_energy_eV_per_atom": -1.279, "structure_is_from": "our own calculations"}], "energy_above_that_mixture_meV_per_atom": 23}, "notes_on_the_results": {"notes": ["Through its 4 O, Li shares corners with 4 Li (Li–O–Li 116°), 4 Tl and 4 Ga. Through its 4 O, Tl shares corners with 8 Li and 4 Ga. Through its 4 O, Ga shares corners with 8 Li and 4 Tl.", "No moments survive from a start with parallel spins.", "The band gap is direct, at Γ."]}, "run_times": {"relaxation_and_ground_state": ["r²SCAN single point, 3 runs (8 atoms): from 4 s (75 k-points) to 8 s (432 k-points) on 4 vCPUs (Intel Xeon), summing to 20 s.", "r²SCAN relaxation (8 atoms, 5×5×5 k-mesh, 7 steps): 10 s on 4 vCPUs (Intel Xeon).", "r²SCAN single point with band energies, 2 runs (8 atoms, 5×5×5 k-mesh): 5 s (bands at 3 k-points) and 12 s (bands at 70 k-points) on 4 vCPUs (Intel Xeon).", "r²SCAN+SOC single point with band energies (8 atoms, 75 k-points, bands at 8 k-points): 9 s on 4 vCPUs (Intel Xeon).", "Together these used 3.7 vCPU-minutes."]}}